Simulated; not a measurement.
{"property": "binding energies and charge levels of a defect pair", "host": "crystalline InGaZnO₄, with Ga and Zn ordered in rows", "formula": "InGaZnO4", "space_group": "P2/m", "defect": "F on a site of O next to Mg on a site of Zn", "symbol": "F_O–Mg_Zn", "method": "The defects' values and the gaps are calculated by DFT, and not measured. The main ones are the hybrid HSE06's, with PBE0's and r²SCAN's beside them where those were obtained. The program is the DFT code, a plane-wave PAW code, at 420 eV, with one mean-value k-point in each supercell. In every functional the cell is held at r²SCAN's lattice, and the host's sites and the distances between them are r²SCAN's. At each charge r²SCAN relaxed many starts in the small cell (sites, bonds made or broken, spins and random moves), and the best of those in the main cell. HSE06 then relaxed the best few at the charges that might be stable, with further starts where a carrier might settle on one atom. PBE0, whose gap is wider, relaxed HSE06's lowest states again. Charged cells have Kumagai and Oba's correction (Phys. Rev. B 89, 195205), by our own code, with the static permittivity. Band edges are the perfect crystal's in the same functional, a hybrid's from a coarse mesh plus r²SCAN's change to a fine one, and they aren't shifted to the measured gap. As a check of the size, r²SCAN's lowest structures were relaxed again in the large cell. There is no spin–orbit coupling, dispersion term or vibrational energy. Each run's spin is collinear and fixed. Open shells with no net spin were tried only on dangling bonds in a covalent crystal, or where some moments had turned over by themselves. Holes on separate anions were mostly tried only with parallel spins, so their net spin is undecided.", "known_error": "Against 60 measured levels of pairs, most of them in Si and none a deep one in an oxide, this method's HSE06 missed by 0.09 eV on average and by at most 0.42, so close levels or spins may be in the wrong order, and 14 of the 60 came out metastable or at or beyond a band's edge. Against 18 measured binding energies HSE06 missed by 0.21 eV on average and by at most 0.74, nearly always binding too strongly. Other functionals' values weren't checked against measurements. Levels in wide-gap oxides and nitrides are probably less sure, since they move with the share of exact exchange. The large cell moved about 95% of r²SCAN's levels and bindings by 0.09 eV or less, though it tends to move a layered host's further. Searching 61 defects again, with three times the random moves, found a lower state in HSE06 for 5 of them, by 0.2 to 0.5 eV, and at 7 of 183 stable charges.", "definitions": "The two parts are nearest neighbours of their kinds of site, and an interstitial lies beside its partner or on an atom beside it. A binding energy is the separate parts' energy less the pair's, so it's positive where they attract. At a fixed charge the parts share it in the cheapest way that their counted states allow, which may leave a hole (h⁺) or an electron (e⁻) to the crystal. At a given Fermi level each has its own stable charge, and electrons come and go at that level. A neutral defect is the lowest of its neutral state and its charged ones with their carriers given to the crystal, at the band's edge or self-trapped. Each charge has the lowest sites, shape and spin that were found for it, so a level may join states on unlike sites. Levels are thermodynamic. Stable charges, structures and unlabelled values are HSE06's. A level at or just beyond an edge is of a localised state, and may lie inside the real gap, above all where HSE06's is too narrow. Another functional's values are for the same charges, from its own valence band, and may lie outside its own gap. They're left out where no such state was obtained in it, or its lowest isn't counted. A state isn't counted if a carrier has over 30% of its weight spread on the far half of the atoms, so shallow, hydrogen-like levels are missing, and such a donor or acceptor shows as charged across the gap. Nor is one in which the host breaks down at an extreme charge, by joining its anions with more holes than the parts bring or by further atoms leaving their sites, though most that have a milder charge's shape do count, as do most pairs with v_O at +2. Such states weren't searched in full. A state's energy is its cell's less the perfect cell's, with its electrons exchanged at the valence band's top and no reservoir for its atoms. Its nearest atoms are in Å from its middle. An atom's moment is the spin in its share of the cell, which can be a neighbour's dangling bond's. A small v is a vacancy.", "notes_with_values_in_HSE06_unless_they_name_another_method": [], "band_gap_eV": {"HSE06": 2.98, "PBE0": 3.68, "r2SCAN": 1.78}, "binding_energies": {"at_fixed_charge": [{"reaction": "F_O(+1) + Mg_Zn(0) → F_O–Mg_Zn(+1)", "binding_eV": {"HSE06": 0.08, "PBE0": 0.08, "r2SCAN": 0.07, "r2SCAN_in_the_large_cell": 0.07}}], "by_fermi_level_in_HSE06": [{"fermi_level": "the valence band's top", "reaction": "F_O(+1) + Mg_Zn(0) → F_O–Mg_Zn(+1)", "binding_eV": {"HSE06": 0.08}}, {"fermi_level": "mid-gap", "reaction": "F_O(+1) + Mg_Zn(0) → F_O–Mg_Zn(+1)", "binding_eV": {"HSE06": 0.08}}, {"fermi_level": "the conduction band's bottom", "reaction": "F_O(+1) + Mg_Zn(0) → F_O–Mg_Zn(+1)", "binding_eV": {"HSE06": 0.08}}], "between_neutral_defects_in_HSE06": {"binding_eV": {"HSE06": 0.08}, "with_their_carriers_in_the_crystal": ["F_O–Mg_Zn(+1)", "F_O(+1)"]}, "further_apart_in_r2SCAN": {"charge": 1, "about": "Some pairings beyond nearest neighbours, on the nearest pair's kinds of site, each relaxed once at its spin, with no search. A negative energy means that it's bound more strongly.", "pairings": [{"sites_apart_Å": 3.85, "energy_above_the_nearest_pair_eV": {"r2SCAN": 0.07}}, {"sites_apart_Å": 4.44, "energy_above_the_nearest_pair_eV": {"r2SCAN": 0.06}}, {"sites_apart_Å": 4.95, "energy_above_the_nearest_pair_eV": {"r2SCAN": 0.1}}]}}, "stable_charges_in_HSE06": [1], "charge_transition_levels": [], "parts_alone": {"F_O": {"stable_charges_in_HSE06": [1], "charge_transition_levels": []}, "Mg_Zn": {"stable_charges_in_HSE06": [0], "charge_transition_levels": []}}, "states": [{"method": "HSE06", "charge": 1, "stable_for_fermi_levels_eV": [0.0, 2.98], "net_spin_μB": 0, "structure": "One Mg lies on a 5-fold site of Zn, with 4 O at 1.94 to 2.11 Å and 1 F at 2.03 Å. One F lies on a 4-fold site of O, with 1 Mg at 2.03 Å, 3 In at 2.34 to 2.36 Å and 6 O at 2.82 to 2.94 Å. Those two atoms are 2.03 Å apart.", "energy_eV": {"HSE06": 1148.244}, "of_which_Kumagai_Oba_correction_eV": 0.105, "nearest_atoms": ["Mg 0.01 0.01 1.02", "F -0.01 -0.01 -1.02", "O 1.72 -0.91 1.18", "O 0.08 1.94 1.18", "O -1.69 -0.98 1.06", "O 0.09 0.05 3.12", "In -1.73 -1.00 -2.26", "In 1.74 -0.99 -2.23", "In 0.01 2.01 -2.24", "O 1.63 0.94 -3.10", "O -1.60 0.92 -3.23", "O 0.00 -1.85 -3.23"], "next_state_found": {"method": "HSE06", "higher_by_eV": {"HSE06": 0.11}, "net_spin_μB": 0, "structure": "One F lies on a 4-fold site of O, with 1 Ga at 1.98 Å, 1 Mg at 1.98 Å and 1 Zn at 2.16 Å. One Mg lies on a 5-fold site of Zn, with 4 O at 1.95 to 2.18 Å and 1 F at 1.98 Å. Those two atoms are 1.98 Å apart."}}], "search": {"charges_tried": [-1, 0, 1], "r2SCAN_relaxations_in_the_small_cell": 215, "r2SCAN_relaxations_in_the_main_cell": 8, "HSE06_relaxations": 2}, "host_crystal": {"lattice": "relaxed in r²SCAN", "primitive_cell_Å": ["6.6339 0.0247 0.0277", "-1.6478 2.8541 0.0000", "1.6985 0.9806 8.6079"], "atoms_Å": ["Ga 1.6543 2.8578 0.0470", "In 1.6927 2.8800 5.5759", "Ga 0.0327 1.9216 2.4968", "O 1.6350 2.8467 2.2002", "O 0.0520 1.9327 0.3436", "O 6.6606 1.9428 4.4664", "O 5.0066 0.9878 6.7130", "Zn 1.6929 0.9774 8.5639", "In 5.0097 2.8923 5.5897", "Zn 3.3403 1.9285 2.5878", "O 5.0529 2.9173 2.3209", "O 3.2680 1.8868 0.2505", "O 3.3670 1.9440 4.5695", "O 1.6662 0.9620 6.5822"], "static_permittivity_in_r2SCAN_xx_yy_zz": [9.2, 9.1, 17.2], "supercells": {"small": {"atoms": 84, "nearest_image_Å": 9.9}, "main": {"atoms": 168, "nearest_image_Å": 13.2, "matrix": [[-2, -3, 1], [0, 3, -1], [-1, -3, -1]], "k_point": [0.147, 0.187, -0.292]}, "large": {"atoms": 336, "nearest_image_Å": 17.3}}}, "run_times": ["search of many r²SCAN relaxations, four at a time, in the small cell, 6 runs (84 atoms): 358 to 2,986 s each on 16 vCPUs (AMD EPYC, Intel Xeon).", "r²SCAN relaxation, in the main cell, 12 runs: 86 to 353 s each on 8 vCPUs (AMD EPYC).", "HSE06 band edges, in the primitive cell (14 atoms): 20 s on 32 vCPUs (AMD EPYC).", "r²SCAN band edges, in the primitive cell, 2 runs (14 atoms): 8 to 75 s each on 32 vCPUs (AMD EPYC).", "HSE06 relaxation, in the main cell, 3 runs: 7 s each on one H100.", "r²SCAN relaxation, in the large cell: 64 s on 32 vCPUs (AMD EPYC).", "r²SCAN relaxation, in the large cell: 7 s on one H100.", "PBE0 relaxation, in the main cell, 2 runs: 7 s each on one H100.", "PBE0 band edges, in the primitive cell (14 atoms): 19 s on 32 vCPUs (AMD EPYC)."]}